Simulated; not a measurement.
{"material": "amorphous SiO₂/largely crystalline HfO₂ with an oxide layer of 75% Ta and 25% Mg", "family": "dipole layers between amorphous silica and largely crystalline hafnia", "design": {"dopant": "Mg", "codopant": "Ta", "share": 75}, "added_cations_1e14_per_cm2": {"Mg": 1.81, "Ta": 5.44}, "method": "Learned potentials made this structure. NEP89 quenched the two films, and PET-MAD relaxed them, and then, with every mass set to 25 u, melted the middle of the stack at 5000 K, held it at 3200 K for 4.5 ps, cooled it to 1400 K in 9 ps and then to 100 K, and relaxed it. r²SCAN at 500 eV (PAW, Γ point, dipole correction) then relaxed it for up to 12 steps, towards 0.12 eV/Å. Atoms tagged 0 stayed where the potentials put them, and those tagged 2 moved as one body. The undoped stacks' and crystalline oxides' values were calculated beforehand in the DFT code, with the same PAW files. A threshold shift is the vacuum step of a blank, which is the same stack with a layer of HfO₂, less this stack's.", "check_against_measurements": "This method missed its check: for six elements, differences between mean shifts were 0.32 V off, where 0.25 was allowed and predicting no change gives 0.44. That supports a large change's direction, and not its size. The other quantities are unchecked.", "limits": "There is no silicon channel, gate metal or fixed charge, and the layer was put at the interface by hand. The potentials have no explicit long-range electrostatics. PET-MAD's energies favour large dipoles more than r²SCAN's do, so it probably exaggerates differences between layers. The slab's free faces can set its gap. The melt's height is fixed by an assumed volume for each oxide, which the added thickness mostly repeats.", "note": "This is one small glass. Its step scatters from glass to glass by 0.6 to 1.2 V, depending on the layer, so only the mean of many is a prediction. A state's shares are as the DFT code divides it among the atoms, and another division would give other shares.", "zero_of_the_shifts": "The blank only adds HfO₂ to HfO₂, which should shift nothing, yet its vacuum step lies 0.26 ± 0.05 V from that of the stack with no layer, for an unknown cause. So the zero of these shifts is unsure by about that much, and those from the blank were mostly more negative than the measured ones. This layer's mean shift is negative from the blank and positive from the stack with no layer, so the calculation doesn't show which way it moves a threshold.", "threshold_shift_of_all_cells_V": {"mean": -0.148, "standard_error": 0.067, "cells": 127, "mean_from_the_stack_with_no_layer": 0.116}, "r2SCAN": {"vacuum_step_hafnia_less_silica_eV": -1.52, "slab_gap_eV": 3.771, "highest_filled_state_shares": {"O": 0.95, "Si": 0.03, "Hf": 0.0, "Ta": 0.0, "Mg": 0.02}, "lowest_empty_state_shares": {"O": 0.39, "Si": 0.0, "Hf": 0.58, "Ta": 0.03, "Mg": 0.0}, "threshold_shift_V": -0.341, "largest_force_left_eV_per_angstrom": 0.101, "dopants": {"Mg": {"effective_coordination_number": 3.86, "oxygen_bond_angstrom": 1.946, "share_of_its_oxygens_on_Si": 0.12, "share_of_its_oxygens_on_Hf": 0.5}, "Ta": {"effective_coordination_number": 4.74, "oxygen_bond_angstrom": 1.915, "share_of_its_oxygens_on_Si": 0.2, "share_of_its_oxygens_on_Hf": 0.56}}, "Si_O_Si_bridges": 45, "oxygens_on_one_Si": 6, "O_O_bonds": 0}, "structure_from_the_learned_potentials": {"cell_angstrom": [10.5, 10.5, 29.0], "elements": "O O O O Si O Si O O O O O Si O O Si Si Si O Si Si O O O Si O Si O O Si O O O Si O O O O O Si Si O O Si O O O O O Si Si O O O O O O Si Si O Si O O O Si Si O O Si O O Si O Hf Hf O O O O O O O O O O O O Hf O O Hf Hf O O O Hf Hf O O Hf O Hf Hf O Hf Hf Hf Hf O O Hf O Hf O O O O O O O O O O Hf O O O O Hf Hf Hf Hf O O O O Hf O Hf O O Hf O O O O O O O O Ta O O O O O O Ta O O O Ta Mg O Mg Ta O Ta Ta", "tags": "0100111100100001010001101111000100100000111011001000101111110001101011012121122222111221122212221112111211211122221211112111212221121222222121111111111111111111111111111", "positions_angstrom": [[7.958, 3.794, 7.498], [5.954, 8.565, 9.998], [5.118, 6.359, 5.198], [9.864, 5.05, 5.947], [2.93, 9.675, 9.397], [1.228, 2.991, 9.921], [4.298, 3.763, 9.963], [5.157, 9.845, 12.32], [9.252, 0.925, 7.649], [0.346, 1.408, 5.516], [3.562, 5.037, 13.036], [6.62, 9.999, 7.512], [1.799, 3.466, 8.46], [5.679, 4.941, 7.287], [5.818, 0.955, 5.339], [0.828, 7.646, 11.655], [1.825, 1.175, 6.194], [4.894, 8.635, 11.26], [1.164, 7.209, 6.405], [4.845, 2.131, 5.889], [5.746, 4.946, 5.654], [5.894, 3.609, 9.544], [8.907, 0.967, 16.241], [1.703, 10.051, 6.199], [2.088, 1.856, 10.772], [4.765, 7.239, 12.078], [8.597, 6.568, 12.039], [8.294, 4.99, 12.339], [5.318, 7.782, 7.527], [0.31, 5.913, 6.979], [3.46, 8.271, 5.853], [3.572, 2.619, 10.96], [8.858, 8.914, 8.678], [5.643, 9.071, 8.461], [3.361, 8.812, 10.69], [2.117, 8.838, 8.278], [7.311, 4.863, 5.189], [4.976, 3.59, 5.138], [1.847, 2.175, 7.482], [2.095, 8.552, 6.679], [9.483, 7.514, 9.299], [1.012, 9.14, 12.294], [7.689, 0.426, 10.015], [9.296, 1.217, 6.02], [10.18, 6.816, 12.422], [3.38, 3.777, 8.642], [4.357, 10.012, 8.779], [9.771, 6.56, 8.004], [8.506, 6.815, 10.392], [6.4, 3.652, 7.971], [5.002, 7.804, 5.927], [8.697, 2.614, 5.444], [0.361, 7.848, 10.105], [8.28, 0.032, 5.47], [10.002, 0.688, 10.037], [8.278, 2.504, 11.562], [4.116, 5.243, 10.577], [8.922, 0.027, 8.952], [8.777, 1.052, 11.106], [2.15, 6.736, 11.729], [6.719, 10.214, 5.874], [3.318, 1.574, 5.616], [5.481, 2.404, 7.4], [1.365, 1.315, 12.159], [0.431, 0.073, 12.771], [8.514, 4.124, 6.001], [2.249, 0.548, 9.842], [6.064, 8.851, 5.25], [7.699, 3.542, 12.683], [9.34, 0.283, 12.429], [1.253, 4.799, 7.711], [3.623, 6.115, 11.831], [6.478, 2.425, 22.039], [7.896, 7.647, 17.763], [7.943, 2.422, 23.432], [0.163, 3.099, 15.216], [5.049, 3.79, 18.049], [1.225, 5.925, 22.042], [1.225, 9.43, 22.039], [1.228, 2.428, 22.048], [9.201, 9.438, 21.841], [3.989, 7.679, 23.798], [7.854, 1.11, 19.085], [2.954, 3.607, 15.198], [10.05, 2.905, 17.696], [6.795, 4.171, 23.861], [3.952, 9.439, 21.842], [0.967, 9.26, 19.084], [6.601, 6.94, 16.242], [3.987, 4.177, 23.808], [5.365, 7.673, 22.332], [7.948, 5.922, 23.43], [0.356, 0.02, 14.415], [1.55, 7.678, 23.851], [9.203, 2.426, 21.849], [5.359, 0.675, 22.331], [7.026, 0.443, 16.948], [5.08, 0.912, 17.782], [7.992, 7.757, 19.961], [0.109, 0.678, 22.333], [6.735, 9.349, 18.449], [6.312, 4.822, 16.889], [4.748, 9.504, 19.461], [6.8, 7.673, 23.857], [4.524, 5.654, 19.418], [8.391, 9.743, 19.906], [7.948, 9.427, 23.428], [6.044, 2.495, 19.209], [10.262, 0.501, 20.081], [10.273, 8.033, 15.676], [2.697, 5.925, 23.428], [6.475, 9.424, 22.042], [2.696, 2.426, 23.436], [9.235, 4.177, 23.805], [6.771, 5.979, 18.638], [1.543, 0.675, 23.86], [1.208, 5.211, 17.066], [2.979, 7.234, 15.309], [9.363, 6.276, 18.367], [7.799, 3.642, 19.593], [9.234, 0.675, 23.806], [7.115, 2.598, 17.055], [5.388, 4.103, 20.34], [0.91, 6.001, 19.057], [6.792, 0.675, 23.857], [6.064, 3.572, 12.677], [3.985, 0.678, 23.804], [1.547, 4.179, 23.863], [0.112, 7.678, 22.329], [9.47, 2.477, 19.513], [3.143, 0.41, 17.203], [0.111, 4.175, 22.337], [4.963, 7.627, 20.107], [9.202, 5.928, 21.845], [9.239, 7.679, 23.798], [3.955, 5.923, 21.845], [2.696, 9.43, 23.426], [3.952, 2.43, 21.85], [5.36, 4.172, 22.336], [1.07, 10.191, 17.147], [6.476, 5.921, 22.046], [8.335, 5.628, 19.946], [2.638, 5.274, 19.488], [10.263, 4.389, 20.115], [7.706, 7.526, 12.914], [5.351, 8.64, 14.745], [4.498, 6.127, 17.389], [8.295, 4.74, 16.327], [9.457, 9.194, 18.28], [4.207, 8.943, 17.455], [8.845, 3.011, 15.958], [4.274, 1.771, 13.604], [1.525, 7.663, 18.029], [2.806, 10.141, 19.173], [8.161, 3.006, 14.167], [6.268, 0.591, 15.093], [3.361, 10.426, 15.287], [4.825, 0.017, 14.1], [5.461, 0.71, 20.254], [0.39, 7.679, 20.248], [8.034, 9.158, 16.145], [1.564, 3.492, 16.384], [7.233, 8.014, 14.636], [5.526, 4.466, 15.121], [1.304, 6.991, 16.164], [4.511, 3.65, 13.835], [2.292, 2.17, 17.485], [10.074, 9.826, 15.99], [4.513, 7.606, 16.173]]}, "structure_after_r2SCAN": {"cell_angstrom": [10.5, 10.5, 29.0], "elements": "O O O O Si O Si O O O O O Si O O Si Si Si O Si Si O O O Si O Si O O Si O O O Si O O O O O Si Si O O Si O O O O O Si Si O O O O O O Si Si O Si O O O Si Si O O Si O O Si O Hf Hf O O O O O O O O O O O O Hf O O Hf Hf O O O Hf Hf O O Hf O Hf Hf O Hf Hf Hf Hf O O Hf O Hf O O O O O O O O O O Hf O O O O Hf Hf Hf Hf O O O O Hf O Hf O O Hf O O O O O O O O Ta O O O O O O Ta O O O Ta Mg O Mg Ta O Ta Ta", "tags": "0100111100100001010001101111000100100000111011001000101111110001101011012121122222111221122212221112111211211122221211112111212221121222222121111111111111111111111111111", "positions_angstrom": [[7.958, 3.794, 7.498], [5.994, 8.562, 9.976], [5.118, 6.359, 5.198], [9.864, 5.05, 5.947], [2.94, 9.664, 9.401], [1.252, 2.989, 9.926], [4.317, 3.772, 9.937], [5.273, 9.824, 12.283], [9.252, 0.925, 7.649], [0.346, 1.408, 5.516], [3.725, 5.007, 13.027], [6.62, 9.999, 7.512], [1.799, 3.466, 8.46], [5.679, 4.941, 7.287], [5.818, 0.955, 5.339], [0.911, 7.652, 11.616], [1.825, 1.175, 6.194], [4.948, 8.619, 11.243], [1.164, 7.209, 6.405], [4.845, 2.131, 5.889], [5.746, 4.946, 5.654], [5.912, 3.612, 9.539], [9.313, 0.964, 16.177], [1.703, 10.051, 6.199], [2.147, 1.868, 10.754], [4.822, 7.229, 12.06], [8.692, 6.566, 11.997], [8.499, 4.983, 12.299], [5.318, 7.782, 7.527], [0.31, 5.913, 6.979], [3.46, 8.271, 5.853], [3.622, 2.626, 10.942], [8.858, 8.914, 8.678], [5.643, 9.071, 8.461], [3.406, 8.798, 10.684], [2.117, 8.838, 8.278], [7.311, 4.863, 5.189], [4.976, 3.59, 5.138], [1.847, 2.175, 7.482], [2.095, 8.552, 6.679], [9.52, 7.526, 9.285], [1.127, 9.152, 12.215], [7.761, 0.432, 10.051], [9.296, 1.217, 6.02], [10.25, 6.879, 12.408], [3.383, 3.775, 8.629], [4.357, 10.012, 8.779], [9.771, 6.56, 8.004], [8.562, 6.808, 10.368], [6.4, 3.652, 7.971], [5.002, 7.804, 5.927], [8.697, 2.614, 5.444], [0.419, 7.832, 10.071], [8.28, 0.032, 5.47], [10.087, 0.617, 10.01], [8.485, 2.512, 11.505], [4.127, 5.254, 10.538], [8.951, 0.019, 8.95], [8.905, 1.024, 11.1], [2.208, 6.704, 11.752], [6.719, 10.214, 5.874], [3.318, 1.574, 5.616], [5.481, 2.404, 7.4], [1.453, 1.338, 12.147], [0.57, 0.074, 12.741], [8.514, 4.124, 6.001], [2.288, 0.55, 9.838], [6.064, 8.851, 5.25], [7.907, 3.54, 12.628], [9.467, 0.278, 12.441], [1.253, 4.799, 7.711], [3.692, 6.095, 11.831], [7.07, 2.398, 21.941], [8.362, 7.614, 17.698], [8.535, 2.396, 23.334], [0.526, 3.099, 15.096], [5.532, 3.796, 18.001], [1.817, 5.899, 21.945], [1.818, 9.403, 21.941], [1.82, 2.402, 21.951], [9.793, 9.412, 21.744], [4.582, 7.652, 23.7], [8.382, 1.099, 19.009], [3.276, 3.508, 15.2], [10.54, 2.884, 17.576], [7.388, 4.144, 23.763], [4.545, 9.413, 21.745], [1.458, 9.239, 18.997], [7.035, 6.937, 16.171], [4.58, 4.15, 23.711], [5.958, 7.647, 22.235], [8.54, 5.895, 23.333], [0.632, 0.0, 14.372], [2.143, 7.651, 23.753], [9.796, 2.399, 21.752], [5.952, 0.649, 22.233], [7.424, 0.427, 16.846], [5.528, 0.912, 17.736], [8.493, 7.736, 19.884], [0.702, 0.652, 22.236], [7.22, 9.336, 18.386], [6.738, 4.814, 16.784], [5.252, 9.485, 19.392], [7.393, 7.646, 23.759], [5.052, 5.633, 19.36], [8.874, 9.726, 19.837], [8.54, 9.4, 23.33], [6.579, 2.486, 19.121], [10.8, 0.472, 19.984], [10.67, 8.006, 15.654], [3.29, 5.899, 23.33], [7.067, 9.398, 21.945], [3.288, 2.4, 23.339], [9.827, 4.15, 23.707], [7.286, 5.941, 18.548], [2.136, 0.649, 23.762], [1.647, 5.185, 17.003], [3.407, 7.239, 15.256], [9.868, 6.266, 18.297], [8.348, 3.614, 19.506], [9.827, 0.648, 23.708], [7.544, 2.578, 16.998], [5.968, 4.095, 20.257], [1.436, 5.985, 18.973], [7.384, 0.649, 23.759], [6.284, 3.588, 12.628], [4.578, 0.652, 23.707], [2.139, 4.153, 23.765], [0.705, 7.652, 22.232], [10.002, 2.446, 19.416], [3.585, 0.44, 17.193], [0.704, 4.148, 22.239], [5.507, 7.611, 20.024], [9.794, 5.901, 21.748], [9.832, 7.653, 23.701], [4.547, 5.896, 21.747], [3.289, 9.403, 23.329], [4.545, 2.404, 21.753], [5.952, 4.145, 22.238], [1.522, 10.182, 17.083], [7.069, 5.894, 21.948], [8.857, 5.6, 19.861], [3.161, 5.261, 19.412], [10.814, 4.354, 20.013], [7.757, 7.497, 12.848], [5.749, 8.685, 14.736], [4.973, 6.127, 17.351], [8.726, 4.717, 16.24], [9.926, 9.178, 18.195], [4.677, 8.942, 17.402], [9.23, 2.987, 15.815], [4.607, 1.779, 13.585], [2.019, 7.645, 17.927], [3.288, 10.112, 19.124], [8.425, 2.986, 14.091], [6.656, 0.609, 15.011], [3.733, 10.441, 15.277], [5.159, 0.03, 14.067], [6.036, 0.672, 20.168], [0.931, 7.652, 20.16], [8.452, 9.161, 16.087], [1.864, 3.427, 16.39], [7.605, 8.059, 14.595], [5.816, 4.515, 15.066], [1.723, 6.961, 16.08], [4.756, 3.67, 13.824], [2.703, 2.163, 17.504], [10.469, 9.796, 15.994], [4.94, 7.595, 16.128]]}, "run_times": ["melt and quench of 2 cells with the learned potential PET-MAD, 64 runs (169 atoms): 2,224 to 4,476 s each on 4 vCPUs (AMD EPYC, Intel Xeon).", "r²SCAN relaxation, 128 runs (169 atoms): 119 to 1,225 s each on 16 vCPUs (AMD EPYC, Intel Xeon).", "HSE06 single point, 4 runs (169 atoms): 440 to 830 s each on 16 vCPUs (AMD EPYC, Intel Xeon)."]}